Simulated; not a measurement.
{"formula": "Cs2UOI5", "space_group": "I4mm", "property": "orbital make-up of the electronic states", "method": {"name": "r²SCAN+U (U = 1 eV on uranium), with Löwdin's projections of the states", "program": "dft", "known_error": "We haven't tested it with a U on an f shell, and without a U another choice of orbitals often changes a share by 10 to 60% of itself, and typically moves a centre by 0.1 eV, or by 0.3 for an early metal's d and 0.7 for a metal's p."}, "notes": ["The DFT code projects the states on free atoms' orbitals, made orthogonal by Löwdin's method, and our own script averages over energy, so counts and shares are approximate.", "A shell's centre is the mean energy of the middle 80% of its filled states, over all its element's atoms, and its marks are the means around their 10% and 90% points. Its count includes its share of the bonds, so a formally empty shell has one too.", "What a shell has below the lowest energy that is counted, as in the 2s bands of N, O and F, is left out, so its count can be short.", "Energies are from the valence-band top, and states are counted down to −12 eV, or −17 for Cs 5p. A shell may have gaps between its marks, so its centre is a mean and needn't be a level. Weight in a distant band can pull a mark far out, and the centre too.", "The U lowers the filled states of the shell that it acts on and raises the empty ones, so these figures depend on its size.", "In reality the 5f states of U are much changed by spin–orbit coupling and by correlation, which are left out, so their figures are only a rough guide.", "The shares of the highest filled and the lowest empty state are means over any states that are degenerate with them. Those within 0.3 eV can differ, since a flatter band nearby can outweigh that state.", "The rest of the states lies in shells that aren't named, such as most elements' outer s, or in no orbital, as between the atoms. Most metals' empty p shells aren't projected on, so their neighbours' counts and shares take in part of that weight.", "The empty d shell of Cs isn't projected on, so the other atoms' shares take in part of that weight.", "The d shell of U is wide enough to take in part of the neighbours' states, so its weight in the filled states can be too high.", "These states are calculated without spin–orbit coupling, which would split Cs 5p and I 5p.", "The remaining notes are on the crystal's structure and ground state.", "The ground state's moments on uranium are the spins alone, without the orbital moments that spin–orbit coupling brings. The real moments on uranium, and their order, may be quite different, or they may vanish.", "In our tests on UO₂, CeO₂ and CeF₃, the gap in r²SCAN+U was about 1 to 3 eV too narrow (against the measured gaps in Chen and Kaltsoyannis, J. Phys. Chem. C 126, 11426, 2022; Lukens et al., Chemical Science, 2023; and Itoh et al., Journal of Luminescence, 2009).", "With spin–orbit coupling a gap in r²SCAN+U is usually too narrow, so it needn't be nearer the real one than the gap without.", "r²SCAN+U can choose the wrong magnetic order, or give one to a crystal that really has none."], "caution": "The crystal's structure or ground state is in some doubt; see the notes after the results.", "values": {"filled_shells": {"Cs 5p": {"electrons_per_atom": 6.0, "centre_eV": -7.48, "lower_mark_eV": -7.5, "upper_mark_eV": -7.4}, "U 6d": {"electrons_per_atom": 2.3, "centre_eV": -2.98, "lower_mark_eV": -9.5, "upper_mark_eV": -1.2}, "U 5f": {"electrons_per_atom": 2.7, "centre_eV": -1.04, "lower_mark_eV": -3.2, "upper_mark_eV": -0.3}, "O 2p": {"electrons_per_atom": 4.3, "centre_eV": -3.16, "lower_mark_eV": -3.3, "upper_mark_eV": -1.8}, "I 5p": {"electrons_per_atom": 5.4, "centre_eV": -1.13, "lower_mark_eV": -2.1, "upper_mark_eV": -0.3}}, "shares_within_0.3_eV_of_the_valence_band_top_percent": {"I 5p": 74, "U 5f": 24, "O 2p": 1, "the rest": 1}, "shares_within_0.3_eV_of_the_conduction_band_bottom_percent": {"U 5f": 83, "I 5p": 13, "U 6d": 1, "O 2p": 1, "the rest": 1}, "shares_of_the_highest_filled_state_percent": {"I 5p": 95, "U 5f": 3, "O 2p": 1, "the rest": 1}, "shares_of_the_lowest_empty_state_percent": {"U 5f": 84, "I 5p": 12, "U 6d": 1, "O 2p": 1, "the rest": 1}}, "structure": {"cell": {"a": 8.645, "c": 11.22}, "sites": [["Cs", "4b", 0, 0.5, 0], ["U", "2a", 0, 0, 0.24], ["O", "2a", 0, 0, 0.0803], ["I", "2a", 0, 0, 0.5044], ["I", "8c", 0.2495, 0.2495, 0.2498]], "relaxed_in": "r²SCAN+U (U = 1 eV on uranium)", "starting_structure": "a calculated one from the Alexandria database"}, "ground_state": {"method": "r²SCAN+U", "program": "dft", "energy_above_hull_meV_per_atom": 64, "magnetic_order": "antiferromagnetic"}, "notes_on_the_results": {"notes": ["The highest energy at which Cs 5p holds most of the states is −7.42 eV, and the next band begins 4.10 eV above that.", "The remaining notes are on the crystal's structure and ground state.", "The spins lie 8.3 Å or more apart and hardly couple, so they would be paramagnetic at all but the lowest temperatures.", "The electrons with a U may settle in several states, and this is the lowest that a search found in this cell."]}, "run_times": {"this_property": ["r²SCAN+U single point with density of states (18 atoms, 3×3×3 k-mesh, 245-point k-mesh for the density of states, spin-polarised): 3.1 min on 16 vCPUs (Intel Xeon)."]}}